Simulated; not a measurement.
{"fragment": "cyclo[CH(SiI)CHCHCHCH]", "formula": "SiC5H5I", "face": "ScSi(010)", "about": "Part of a network of reactions for the thermal atomic layer deposition of ScSi on itself. The slab was cut from the crystal at rev-vdW-DF2's lattice (a = 3.975, b = 9.870, c = 3.658 Å), and is 7.6 Å thick, with its lowest 50% of atoms held and Sc and Si outermost. In rev-vdW-DF2 it had the lowest surface energy of 26 endings of 9 low-index faces that aren't polar, each in its smallest cell, at chemical potentials midway between those of the film's equilibria with its two neighbouring solids. In rev-vdW-DF2's tests of this slab with Cl, CO and an adatom, a finer k-mesh than the energies' moved an energy of adsorption by up to 0.01 eV (0.6%), a wider cell (where the site was the same) by 0.007 eV (0.3%), and more held layers by 0.02 eV (1.1%), where the percentages are of those energies' mean size. Its low work function can bring the program's warning of density in the vacuum, but 7.5 Å more vacuum moved the energies of HN(CH₃)₂, CH₃ and Br by at most 0.001 eV (0.1% of their binding).", "method": "Plane-wave PAW DFT. rev-vdW-DF2 made the structures and vibrations, from starts that learned potentials proposed, and r²SCAN+rVV10, optB88-vdW and RPBE are single points on those structures. optB88-vdW is close kin to rev-vdW-DF2, so their agreement shows little, and RPBE has no dispersion, so it binds large fragments too weakly. A star marks what is adsorbed. Each fragment is alone in its cell on a clean face, where a film that grows is crowded and rough. Energies are electronic, with no zero-point energy unless they say so. The slab is Sc32Si32, with its lowest 32 atoms held, in a cell of 1.16 nm² by 27.5 Å, with a dipole correction. Its k-mesh is 2×2 shifted for structures and 3×3 for energies, which are extrapolated from a Gaussian smearing of 0.2 eV. Each energy had a search for lower electronic states. rev-vdW-DF2's also tested for a magnet, and the other methods have spin only where it found one. Free molecules and solids were relaxed in rev-vdW-DF2 too, in cells and meshes of their own, and each method has one cutoff for them and the slab. Atoms count as bonded within 1.22 times the sum of their covalent radii plus 0.1 Å, and hollows of different stacking aren't told apart. Wavenumbers are with the slab held still, so by the reduced mass the stretch of a bond to one of its atoms is too low, by up to about half where that atom is much the lighter.", "search": "The learned potential PET-MAD relaxed 112 starts, which were made by docking it at random sites. It then tried 96 changes to the lowest. Another learned potential relaxed 144 more starts. DFT relaxed 4 of the proposed structures.", "known_errors": ["Against 9 binding energies of H, O and small molecules on Ru, Rh and Ir, derived from measurements, the mean absolute error was 0.33 eV (29% of the mean size) in rev-vdW-DF2, 0.49 (43%) in r²SCAN+rVV10, 0.33 (29%) in optB88-vdW and 0.29 (25%) in RPBE. In rev-vdW-DF2, all of them were too strong. RPBE's error is mostly that of NH₃ and two alkanes, which it binds too weakly or not at all. In rev-vdW-DF2, 7 differences between them of over 0.2 eV (0.61 on average) were 25% off, and 100% had the right sign. So rev-vdW-DF2 missed our pass mark (0.2 eV and 25%, with differences under 50% off and 85% right in sign). Trends between faces are barely tested. No measured case had a halogen, a precursor or a large ligand, or was on Mo or a compound.", "A random 75 early fragments were searched again, about three times as hard and from another seed. In rev-vdW-DF2 that found a state over 0.1 eV lower (3% of a mean formation energy) in 6 of them, by at most 0.8 eV. The larger ones among them had had about 50 to 65 starts on PET-MAD, where later ones have 112."], "first_starts_that_became_something_else_on_PET-MAD": {"cyclo[CH(Si)CHCHCHCH]* + I*": 59, "(Cp)* + I* + Si*": 19, "[I][Si]1[CH]2[CH][CH][CH][CH]21*": 16, "cyclo[C(SiH)CHCHCHCH]* + I*": 7, "others": 9}, "formation_energy_eV": {"reaction": "HI(g) + SiH4(g) + 5 CH4(g) → cyclo[CH(SiI)CHCHCHCH]* + 10 H2(g)", "rev-vdW-DF2": 3.72, "r²SCAN+rVV10": 4.48, "optB88-vdW": 3.61, "RPBE": 5.29, "range": "1.68 eV, 39% of their mean size (0.87 eV without RPBE)", "signs": "agree"}, "in_rev-vdW-DF2": {"bonded": "I to 2 Sc; Si to 2 Sc and 1 Si", "bonds_to_the_slab_Å": {"I1–Sc(s)": [3.01, 3.01], "Si2–Si(s)": [2.7], "Si2–Sc(s)": [2.75, 2.75]}, "own_bonds_Å": {"I1–Si2": 2.83, "Si2–C3": 2.02, "C3–C5": 1.48, "C5–C7": 1.37, "C7–C9": 1.45, "C3–C11": 1.48, "C9–C11": 1.37}, "bader_charge_e": -1.14, "bader_charges_e": {"I1": -0.58, "Si2": 0.07, "C3": -0.51, "C5": -0.06, "C7": -0.05, "C9": -0.05, "C11": -0.06}, "work_function_eV": {"clean": 2.93, "with_it": 3.96}, "d_band_centre_of_the_bonded_atoms_when_clean_eV": 1.38, "largest_move_of_a_slab_atom_Å": 0.16, "wavenumbers_cm-1": "20 33 55 68 69 89 105 137 143 194 197 369 556 621 681 718 807 815 874 879 890 955 975 1020 1068 1100 1199 1276 1368 1434 1529 2942 3099 3109 3122 3130", "poses_and_their_eV_above_it_on_the_structures_mesh": [["I to 2 Sc; Si to 2 Sc and 1 Si", 0.0], ["I to 2 Sc; Si to 2 Sc and 1 Si", 0.19]], "structure_Å": "I1 0.00 0.00 2.56; Si2 2.03 -1.87 1.93; C3 2.45 -2.23 3.88; H4 3.24 -2.97 3.67; C5 1.27 -2.70 4.62; H6 0.72 -3.62 4.38; C7 0.96 -1.79 5.59; H8 0.10 -1.83 6.26; C9 1.95 -0.73 5.56; H10 1.94 0.14 6.21; C11 2.86 -1.00 4.58; H12 3.72 -0.39 4.30; Sc(s) -1.32 -1.18 0.12; Sc(s) 1.06 1.41 0.12; Si(s) 1.30 -1.20 -0.58; Sc(s) 3.95 -1.19 0.09; Sc(s) 1.51 -3.85 0.09"}, "doubts": ["Some of these results are doubtful; see the notes after them."], "notes_on_the_results": {"doubts": ["In DFT 2 of its 4 starts didn't stay whole, and the lowest of those became cyclo[C(SiHI)CHCHCHCH]*, so this minimum may be a high and short-lived one, whose energy is no guide to how strongly the face binds it."]}, "run_times": ["a search for a fragment's poses with the learned potential PET-MAD (76 atoms): 1,019 s on 16 vCPUs (Intel Xeon).", "relaxations with a learned potential, and not DFT (76 atoms): 30 s on one shared H100.", "rev-vdW-DF2 relaxation of a slab, 5 runs (64 to 76 atoms): 66 to 731 s each on 16 vCPUs (AMD EPYC, Intel Xeon).", "rev-vdW-DF2 single point on a slab, with a search for lower electronic states, 3 runs (64 to 76 atoms): 44 to 457 s each on 16 vCPUs (Intel Xeon).", "r²SCAN+rVV10 single point on a slab, with a search for lower electronic states, 2 runs (64 to 76 atoms): 140 to 309 s each on 16 vCPUs (AMD EPYC, Intel Xeon).", "optB88-vdW single point on a slab, with a search for lower electronic states, 2 runs (64 to 76 atoms): 57 to 60 s each on 16 vCPUs (AMD EPYC, Intel Xeon).", "RPBE single point on a slab, with a search for lower electronic states, 2 runs (64 to 76 atoms): 38 to 65 s each on 16 vCPUs (AMD EPYC, Intel Xeon).", "rev-vdW-DF2 force constants of an adsorbate by finite differences in the DFT code, 2 runs (76 atoms): 574 to 1,498 s each on 16 vCPUs (AMD EPYC, Intel Xeon)."]}